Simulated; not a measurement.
{"material": "amorphous SiO₂/largely crystalline HfO₂ with an oxide layer of 50% Ba and 50% Mg", "family": "dipole layers between amorphous silica and largely crystalline hafnia", "design": {"dopant": "Ba", "codopant": "Mg", "share": 50}, "added_cations_1e14_per_cm2": {"Ba": 3.63, "Mg": 3.63}, "method": "Learned potentials made this structure. NEP89 quenched the two films, and PET-MAD relaxed them, and then, with every mass set to 25 u, melted the middle of the stack at 5000 K, held it at 3200 K for 4.5 ps, cooled it to 1400 K in 9 ps and then to 100 K, and relaxed it. r²SCAN at 500 eV (PAW, Γ point, dipole correction) then relaxed it for up to 12 steps, towards 0.12 eV/Å. Atoms tagged 0 stayed where the potentials put them, and those tagged 2 moved as one body. The undoped stacks' and crystalline oxides' values were calculated beforehand in the DFT code, with the same PAW files. A threshold shift is the vacuum step of a blank, which is the same stack with a layer of HfO₂, less this stack's.", "check_against_measurements": "This method missed its check: for six elements, differences between mean shifts were 0.32 V off, where 0.25 was allowed and predicting no change gives 0.44. That supports a large change's direction, and not its size. The other quantities are unchecked. No measured shift was compared for Ba.", "limits": "There is no silicon channel, gate metal or fixed charge, and the layer was put at the interface by hand. The potentials have no explicit long-range electrostatics. PET-MAD's energies favour large dipoles more than r²SCAN's do, so it probably exaggerates differences between layers. The slab's free faces can set its gap. The melt's height is fixed by an assumed volume for each oxide, which the added thickness mostly repeats.", "note": "This is one small glass. Its step scatters from glass to glass by 0.6 to 1.2 V, depending on the layer, so only the mean of many is a prediction. A state's shares are as the DFT code divides it among the atoms, and another division would give other shares.", "zero_of_the_shifts": "The blank only adds HfO₂ to HfO₂, which should shift nothing, yet its vacuum step lies 0.26 ± 0.05 V from that of the stack with no layer, for an unknown cause. So the zero of these shifts is unsure by about that much, and those from the blank were mostly more negative than the measured ones.", "threshold_shift_of_all_cells_V": {"mean": -0.983, "standard_error": 0.074, "cells": 128, "mean_from_the_stack_with_no_layer": -0.718}, "r2SCAN": {"vacuum_step_hafnia_less_silica_eV": -0.256, "slab_gap_eV": 4.264, "highest_filled_state_shares": {"O": 0.94, "Si": 0.0, "Hf": 0.04, "Mg": 0.01, "Ba": 0.0}, "lowest_empty_state_shares": {"O": 0.67, "Si": 0.14, "Hf": 0.07, "Mg": 0.03, "Ba": 0.08}, "threshold_shift_V": -1.109, "largest_force_left_eV_per_angstrom": 0.099, "dopants": {"Ba": {"effective_coordination_number": 5.05, "oxygen_bond_angstrom": 2.657, "share_of_its_oxygens_on_Si": 0.58, "share_of_its_oxygens_on_Hf": 0.63}, "Mg": {"effective_coordination_number": 4.49, "oxygen_bond_angstrom": 2.06, "share_of_its_oxygens_on_Si": 0.39, "share_of_its_oxygens_on_Hf": 0.83}}, "Si_O_Si_bridges": 41, "oxygens_on_one_Si": 14, "O_O_bonds": 0}, "structure_from_the_learned_potentials": {"cell_angstrom": [10.5, 10.5, 29.0], "elements": "O O O O O Si Si O Si Si Si Si O O O O O O Si O O O Si O Si Si O Si Si O O O O O O Si O O O O Si O O O O Si Si Si O O O Si Si Si O O O O O O O Si O O O Si O O Si Si O O Hf O O O Hf Hf O O O O Hf O O Hf O O Hf O Hf O O O Hf O O O O O Hf Hf O O O O O O O Hf O O O O O O O Hf Hf Hf Hf O O O O O Hf O O Hf Hf O O Hf Hf O O Hf Hf O Hf Hf O O O O O Mg O Mg O Ba O O Ba Ba Ba Mg Mg O", "tags": "0001110111010010110000111011001110100011000101001010110000100111100011111221121121211121112222111222211222222112111211222111222222121121121112211111111111111111", "positions_angstrom": [[0.65, 7.372, 8.787], [7.923, 1.244, 9.016], [8.606, 9.774, 6.002], [10.234, 4.601, 12.561], [4.098, 7.723, 12.491], [7.702, 6.865, 10.195], [7.054, 9.508, 6.445], [6.382, 7.42, 10.978], [7.906, 2.846, 9.438], [5.214, 6.687, 11.855], [3.577, 5.791, 7.377], [8.612, 7.514, 15.237], [9.646, 9.429, 8.31], [1.666, 3.479, 5.45], [8.914, 7.965, 10.319], [0.365, 2.667, 7.549], [8.231, 5.575, 10.991], [4.45, 5.63, 10.885], [6.63, 6.561, 7.18], [2.725, 1.775, 7.072], [2.504, 6.864, 6.778], [7.392, 6.573, 8.625], [2.818, 2.546, 11.675], [1.75, 1.306, 11.481], [3.323, 2.706, 18.788], [6.426, 0.661, 8.753], [5.57, 0.539, 10.107], [8.754, 4.303, 11.861], [10.016, 9.482, 6.742], [9.395, 3.806, 5.678], [8.987, 3.183, 10.641], [7.766, 3.95, 13.077], [3.04, 9.656, 10.965], [0.58, 0.2, 6.559], [6.765, 1.098, 12.395], [1.262, 1.297, 7.562], [8.175, 3.65, 7.991], [7.003, 2.709, 5.751], [6.473, 2.938, 10.295], [2.876, 3.454, 10.335], [0.353, 3.848, 6.402], [1.536, 0.612, 8.99], [5.041, 6.431, 7.469], [4.362, 2.13, 11.918], [3.737, 4.37, 6.632], [3.235, 9.16, 12.555], [5.783, 1.675, 6.061], [3.136, 2.977, 6.067], [7.049, 4.29, 19.112], [4.432, 2.27, 5.334], [8.037, 5.968, 15.076], [7.929, 3.869, 6.404], [3.04, 5.068, 10.333], [1.758, 0.008, 10.47], [6.676, 9.743, 8.018], [6.801, 7.912, 6.276], [5.627, 1.62, 7.695], [6.175, 0.134, 5.619], [5.702, 5.97, 13.185], [0.434, 5.36, 7.019], [0.163, 8.031, 6.325], [10.208, 8.506, 9.496], [0.452, 9.492, 10.585], [3.94, 10.139, 13.588], [1.753, 8.718, 13.048], [0.928, 6.899, 7.231], [2.892, 5.455, 8.809], [7.207, 5.324, 6.294], [5.822, 1.696, 11.27], [1.33, 4.952, 12.654], [1.844, 5.651, 11.278], [1.638, 5.893, 13.947], [0.272, 2.45, 18.474], [1.571, 0.162, 21.654], [10.315, 8.268, 23.664], [3.341, 6.402, 19.931], [3.379, 7.745, 17.835], [3.318, 1.579, 22.137], [10.157, 1.47, 20.072], [6.809, 1.382, 19.918], [6.82, 0.209, 23.608], [0.692, 9.922, 15.426], [10.316, 6.828, 22.14], [9.406, 8.093, 13.917], [4.59, 3.758, 18.765], [8.58, 5.612, 19.463], [5.067, 7.942, 21.85], [3.57, 1.458, 19.796], [1.481, 9.826, 19.636], [8.67, 1.737, 17.981], [5.068, 9.415, 23.239], [8.579, 5.414, 21.654], [3.318, 0.21, 23.61], [8.564, 7.94, 21.852], [6.824, 2.593, 18.034], [8.586, 0.684, 14.767], [1.301, 0.643, 18.187], [6.814, 8.268, 23.666], [5.067, 2.694, 21.847], [6.819, 5.458, 23.609], [5.068, 4.165, 23.237], [1.518, 5.505, 19.395], [8.355, 6.889, 18.068], [10.32, 5.459, 23.614], [3.318, 5.46, 23.612], [3.318, 8.27, 23.664], [8.579, 0.162, 21.654], [1.57, 5.412, 21.655], [10.32, 0.208, 23.612], [6.582, 4.704, 14.617], [9.041, 9.749, 17.594], [8.568, 2.691, 21.852], [2.343, 5.696, 17.594], [10.086, 9.266, 19.871], [10.044, 7.302, 16.128], [1.567, 7.94, 21.853], [3.462, 9.21, 19.526], [0.972, 8.088, 14.766], [3.316, 6.83, 22.139], [6.815, 6.829, 22.14], [1.568, 9.415, 23.239], [4.668, 5.011, 15.281], [6.829, 6.639, 20.113], [5.452, 1.199, 17.634], [5.072, 0.166, 21.653], [10.32, 3.018, 23.661], [8.568, 9.414, 23.239], [6.816, 3.019, 23.663], [1.57, 2.691, 21.85], [1.57, 4.164, 23.239], [8.537, 0.045, 19.458], [3.32, 3.018, 23.663], [6.862, 9.362, 19.203], [5.295, 5.516, 19.562], [6.817, 1.581, 22.138], [10.383, 6.544, 19.999], [5.096, 6.529, 17.866], [8.571, 4.164, 23.238], [5.155, 10.402, 19.212], [0.206, 2.304, 16.445], [9.74, 0.53, 16.257], [10.319, 1.578, 22.137], [5.069, 5.415, 21.652], [1.449, 8.197, 18.337], [4.779, 9.176, 17.392], [7.375, 8.382, 15.775], [6.879, 3.391, 16.15], [3.804, 4.54, 16.902], [2.79, 7.78, 15.732], [9.965, 8.053, 18.128], [1.952, 3.466, 19.373], [2.93, 0.473, 16.02], [10.144, 4.416, 18.564], [3.017, 2.695, 17.202], [10.233, 4.643, 15.714], [9.003, 10.346, 12.449], [6.184, 0.089, 14.959], [6.702, 8.01, 17.665], [3.705, 6.467, 14.399], [2.17, 3.525, 12.83]]}, "structure_after_r2SCAN": {"cell_angstrom": [10.5, 10.5, 29.0], "elements": "O O O O O Si Si O Si Si Si Si O O O O O O Si O O O Si O Si Si O Si Si O O O O O O Si O O O O Si O O O O Si Si Si O O O Si Si Si O O O O O O O Si O O O Si O O Si Si O O Hf O O O Hf Hf O O O O Hf O O Hf O O Hf O Hf O O O Hf O O O O O Hf Hf O O O O O O O Hf O O O O O O O Hf Hf Hf Hf O O O O O Hf O O Hf Hf O O Hf Hf O O Hf Hf O Hf Hf O O O O O Mg O Mg O Ba O O Ba Ba Ba Mg Mg O", "tags": "0001110111010010110000111011001110100011000101001010110000100111100011111221121121211121112222111222211222222112111211222111222222121121121112211111111111111111", "positions_angstrom": [[0.65, 7.372, 8.787], [7.923, 1.244, 9.016], [8.606, 9.774, 6.002], [10.26, 4.559, 12.479], [4.085, 7.594, 12.351], [7.727, 6.862, 10.18], [7.054, 9.508, 6.445], [6.388, 7.432, 10.899], [7.914, 2.841, 9.422], [5.267, 6.623, 11.765], [3.577, 5.791, 7.377], [8.66, 7.378, 15.0], [9.646, 9.429, 8.31], [1.666, 3.479, 5.45], [8.926, 7.966, 10.306], [0.365, 2.667, 7.549], [8.259, 5.564, 10.946], [4.543, 5.503, 10.828], [6.63, 6.561, 7.18], [2.725, 1.775, 7.072], [2.504, 6.864, 6.778], [7.392, 6.573, 8.625], [2.87, 2.494, 11.641], [1.846, 1.222, 11.478], [3.392, 2.567, 18.505], [6.426, 0.661, 8.753], [5.549, 0.553, 10.088], [8.793, 4.272, 11.775], [10.016, 9.482, 6.742], [9.395, 3.806, 5.678], [9.047, 3.178, 10.553], [7.78, 3.827, 12.926], [3.09, 9.564, 10.795], [0.58, 0.2, 6.559], [6.812, 1.054, 12.332], [1.262, 1.297, 7.562], [8.175, 3.65, 7.991], [7.003, 2.709, 5.751], [6.494, 2.937, 10.283], [2.934, 3.372, 10.278], [0.353, 3.848, 6.402], [1.536, 0.612, 8.99], [5.041, 6.431, 7.469], [4.418, 2.143, 11.944], [3.737, 4.37, 6.632], [3.271, 9.049, 12.382], [5.783, 1.675, 6.061], [3.136, 2.977, 6.067], [7.108, 4.135, 18.866], [4.432, 2.27, 5.334], [8.109, 5.827, 14.878], [7.929, 3.869, 6.404], [3.108, 4.986, 10.299], [1.802, -0.042, 10.434], [6.676, 9.743, 8.018], [6.801, 7.912, 6.276], [5.627, 1.62, 7.695], [6.175, 0.134, 5.619], [5.847, 5.991, 13.083], [0.434, 5.36, 7.019], [0.163, 8.031, 6.325], [10.218, 8.503, 9.49], [0.482, 9.473, 10.557], [4.005, 10.037, 13.376], [1.784, 8.629, 12.846], [0.928, 6.899, 7.231], [2.892, 5.455, 8.809], [7.207, 5.324, 6.294], [5.852, 1.689, 11.258], [1.355, 4.89, 12.576], [1.907, 5.576, 11.219], [1.658, 5.837, 13.852], [0.363, 2.313, 18.207], [1.623, 0.017, 21.348], [10.367, 8.122, 23.359], [3.401, 6.264, 19.624], [3.438, 7.609, 17.6], [3.37, 1.434, 21.832], [10.231, 1.315, 19.776], [6.854, 1.24, 19.632], [6.872, 0.064, 23.303], [0.713, 9.826, 15.154], [10.368, 6.682, 21.835], [9.443, 7.942, 13.669], [4.678, 3.585, 18.47], [8.631, 5.46, 19.182], [5.119, 7.797, 21.545], [3.618, 1.31, 19.497], [1.512, 9.674, 19.361], [8.73, 1.594, 17.715], [5.12, 9.27, 22.934], [8.631, 5.268, 21.349], [3.37, 0.064, 23.305], [8.616, 7.794, 21.547], [6.868, 2.442, 17.803], [8.594, 0.573, 14.594], [1.33, 0.468, 17.887], [6.866, 8.123, 23.361], [5.119, 2.548, 21.542], [6.871, 5.313, 23.304], [5.12, 4.02, 22.932], [1.565, 5.375, 19.108], [8.401, 6.707, 17.765], [10.372, 5.313, 23.309], [3.37, 5.315, 23.306], [3.37, 8.124, 23.359], [8.631, 0.017, 21.349], [1.622, 5.267, 21.35], [10.372, 0.062, 23.306], [6.623, 4.592, 14.446], [9.085, 9.587, 17.338], [8.62, 2.545, 21.546], [2.37, 5.545, 17.295], [10.129, 9.113, 19.603], [10.09, 7.212, 15.897], [1.619, 7.795, 21.548], [3.504, 9.075, 19.241], [1.008, 7.976, 14.559], [3.368, 6.684, 21.834], [6.867, 6.684, 21.835], [1.62, 9.27, 22.934], [4.669, 4.833, 14.989], [6.874, 6.501, 19.797], [5.499, 1.05, 17.356], [5.124, 0.021, 21.348], [10.372, 2.873, 23.356], [8.62, 9.268, 22.934], [6.868, 2.874, 23.358], [1.623, 2.545, 21.545], [1.622, 4.019, 22.934], [8.589, -0.103, 19.182], [3.372, 2.873, 23.358], [6.917, 9.216, 18.954], [5.359, 5.356, 19.267], [6.869, 1.435, 21.833], [10.422, 6.416, 19.694], [5.126, 6.339, 17.553], [8.623, 4.019, 22.933], [5.21, 10.249, 18.935], [0.265, 2.181, 16.187], [9.78, 0.412, 16.047], [10.371, 1.432, 21.832], [5.121, 5.27, 21.348], [1.496, 8.021, 18.094], [4.877, 9.009, 17.152], [7.41, 8.239, 15.514], [6.916, 3.282, 15.954], [3.85, 4.401, 16.633], [2.841, 7.721, 15.52], [10.003, 7.896, 17.898], [2.041, 3.342, 19.098], [2.94, 0.367, 15.734], [10.212, 4.266, 18.308], [3.05, 2.559, 16.93], [10.29, 4.552, 15.567], [9.018, 10.25, 12.333], [6.206, -0.052, 14.845], [6.754, 7.848, 17.415], [3.74, 6.385, 14.256], [2.178, 3.462, 12.772]]}, "run_times": ["melt and quench of 2 cells with the learned potential PET-MAD, 64 runs (160 atoms): 2,010 to 4,848 s each on 4 vCPUs (AMD EPYC, Intel Xeon).", "r²SCAN relaxation, 128 runs (160 atoms): 110 to 1,041 s each on 16 vCPUs (AMD EPYC, Intel Xeon).", "HSE06 single point, 4 runs (160 atoms): 398 to 559 s each on 16 vCPUs (AMD EPYC)."]}